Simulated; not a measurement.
{"formula": "ErWC2", "space_group": "Pnma", "property": "optical response and colour of a metal", "method": {"name": "r²SCAN", "program": "our DFT code", "known_error": "In our tests on 21 metals, its reflectance near 633 nm missed the measured one by 4 percentage points in the median, but by 19 to 28 in copper, TiN and AuAl₂, and in an earlier test by 38 in VN."}, "notes": ["The spectrum is that of independent particles, without local fields or spin–orbit coupling. The free electrons' damping isn't calculated, but taken as 0.1 eV. The transitions between bands are smeared by 0.1 eV, and their lifetimes, which would smooth peaks and dips, are left out.", "A reflectance is a flat surface's at normal incidence, and the colour is that of its mirror reflection in daylight. They and ε are means over polarisations. The film is free-standing and has that mean ε, and the sunlight is AM1.5G. The sphere is far smaller than the wavelength, and a value for a range is a mean over photon energy.", "The 4f electrons of Er are held in the core, so every transition from or to them is missing.", "The lowest plasmon is taken as the first energy at which ε₁ rises through zero with an ε₂ under 2, or under 5 if that zero is sharp. The strongest peak of energy loss can lie far higher. Over 8 eV ε₁ often grazes zero, so the plasmon can be many eV wide, and another zero could have counted. Its energy hasn't been tested against measurement.", "The remaining notes are on the crystal's structure and ground state.", "Er is calculated as trivalent, with its 4f electrons held in the core, so their moment and levels are left out. Its PAW file is pslibrary's, regenerated with an added f projector that was set by agreement with VASP.", "The ground state's values with spin–orbit coupling are our DFT code's without it, plus the changes that VASP finds in r²SCAN, since our DFT code can't add it with our PAW files that hold 4f electrons in the core."], "structure": {"cell": {"a": 5.68, "b": 3.338, "c": 10.725}, "sites": [["Er", "4c", 0.0866, 0.25, 0.1372], ["W", "4c", 0.4011, 0.25, 0.8891], ["C", "4c", 0.1586, 0.25, 0.7529], ["C", "4c", 0.2259, 0.25, 0.4848]], "relaxed_in": "r²SCAN", "starting_structure": "a calculated one from the Materials Project"}, "values": {"unscreened_plasma_energy_of_free_electrons_eV": 3.34, "least_unscreened_plasma_energy_over_polarisations_eV": 2.53, "polarisation_of_plasmon_and_onset": "along b", "lowest_plasmon_eV": 17.38, "interband_onset_eV": null, "reflectance_percent": {"450 nm": 44, "550 nm": 48, "633 nm": 48, "650 nm": 49}, "permittivity_at_633_nm": {"ε1": 6.7, "ε2": 19}, "interband_ε2": {"0.5 eV": 52, "0.75 eV": 37, "1 eV": 23, "1.25 eV": 14, "1.5 eV": 12, "2 eV": 19, "3 eV": 14, "5 eV": 8.5}, "colour_CIELAB": {"L*": 74, "a*": 0, "b*": 4, "C*": 4}, "sunlight_absorbed_by_an_opaque_piece_percent": 50, "daylight_through_a_10_nm_film_percent": 26, "width_of_hyperbolic_range_eV": 0.0, "absorption_of_a_small_sphere_in_water_um2_per_um3": {"400 to 700 nm": 13, "700 to 1350 nm": 7.0}, "mean_interband_ε2_from_800_to_2500_nm": 25}, "ground_state": {"method": "r²SCAN", "program": "our DFT code", "energy_above_hull_meV_per_atom": 0, "magnetic_order_without_4f_moments": "none"}, "notes_on_the_results": {"notes": ["The free electrons' plasma energy is 3.34 eV (2.5 along a, 3.9 along b and 3.4 along c). The plasmon is given for light polarised along b, where the crystal conducts best. That polarisation's ε₁ first rises through zero at 1.28 eV, but with an ε₂ of 9.6 that is too damped to count as a plasmon. The lowest zero that is sharp, or has little loss, is the plasmon at 17.38 eV.", "Up to 8 eV, the mean ε₂ of the transitions between bands has a local peak of 19 at 1.9 eV. For light polarised along b, the ε₂ of the transitions between bands is already over 1 at 0.3 eV, the lowest energy that is looked at, so no onset is given. A clear window, in which it stays under 1 just above the plasmon, is looked for only where the plasmon lies under 5 eV.", "At 633 nm, depending on the polarisation, it reflects 49% along a, 44% along b and 52% along c, a contrast of 9 points by the unrounded values.", "Between 0.5 and 5 eV, a small sphere of it in water absorbs with its most prominent peak at 1.28 eV, where its cross-section for each volume is 9.3 μm² per μm³ and ε is 0.01 + 9.6i for the polarisation that absorbs most. By 5 eV that cross-section has risen further, to 43. The sphere's plasmon needs ε₁ near −3.5 and a small ε₂.", "From 2.91 eV to 4.17 eV, ε₁ is negative for one polarisation and positive for another, and that is the widest of several such stretches. But to count as hyperbolic it has to be larger in size than ε₂ in both, and no such range is 0.05 eV wide. Within that stretch it comes nearest at 3.20 eV, where ε is 3.6 + 11i along a, 3.1 + 12i along b and −3.0 + 14i along c."]}, "run_times": {"this_property": ["Our DFT code, r²SCAN single point with independent-particle optics (16 atoms, 300 k-points, 105 empty bands): 40 min on 4 vCPUs (AMD EPYC)."]}}